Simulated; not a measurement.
{"series": "Ions by the loss of Br from CHₙFBr, in the gas", "what_changes": "the number of H ligands, n", "about": "These values are gathered from the members' own records, and the series may have further members that aren't given here. A pair of members is compared in the methods that have both. The methods disagree on it if two put it in opposite orders, each by more than any stated margin, and it's otherwise too close to tell if one is within that margin. Signs are counted likewise. A percentage is null where the mean size is within the margin. Agreement between methods doesn't show that they're right.", "quantities": [{"quantity": "the threshold at 0 K of dissociative attachment, with the electron on what is lost, in eV", "methods_and_checks": ["A threshold is the least energy that an electron has to bring for the parts at rest, with no barrier or resonance calculated, and a negative one means that the step gives out energy. Single points in PySCF, in a triple-zeta basis with diffuse functions (quadruple zeta for CCSD(T)), on ωB97X-D3(BJ) structures, with a shared spin–orbit shift and, unless the value is vertical, zero-point energy. A member may never have been made. Each ion has the lowest form that any start reached. Other isomers weren't searched for, and may lie lower. Thresholds of attachment aren't checked against measurements."], "members": [{"member": "e⁻ + CFBr → CF + Br⁻", "ωB97M-V": -0.58, "PBE0-D3(BJ)": -0.5, "r²SCAN-D4": -0.48, "B2GP-PLYP-D3(BJ)": -0.66, "CCSD(T)": -0.61}, {"member": "e⁻ + CHFBr → CHF + Br⁻", "ωB97M-V": -0.58, "PBE0-D3(BJ)": -0.15, "r²SCAN-D4": -0.22, "B2GP-PLYP-D3(BJ)": -0.43, "CCSD(T)": -0.59}, {"member": "e⁻ + CH2FBr → CH2F + Br⁻", "ωB97M-V": -0.35, "PBE0-D3(BJ)": -0.35, "r²SCAN-D4": -0.48, "B2GP-PLYP-D3(BJ)": -0.4, "CCSD(T)": -0.36}], "agreement": {"margin": 0.05, "all methods": {"on_each_member's_sign": {"agree": 3, "disagree": 0}, "on_each_pair's_order": {"agree": 0, "disagree": 1, "too_close_to_tell": 2}}, "PBE0-D3(BJ) against ωB97M-V": {"on_each_member's_sign": {"agree": 3, "disagree": 0}, "on_each_pair's_order": {"agree": 1, "disagree": 1, "too_close_to_tell": 1}, "mean_difference": 0.17, "mean_absolute_difference_as_percent_of_the_mean_size": 33.8, "mean_absolute_difference_in_changes_between_members_as_percent_of_their_mean_size": 187.0}, "r²SCAN-D4 against ωB97M-V": {"on_each_member's_sign": {"agree": 3, "disagree": 0}, "on_each_pair's_order": {"agree": 0, "disagree": 1, "too_close_to_tell": 2}, "mean_difference": 0.11, "mean_absolute_difference_as_percent_of_the_mean_size": 39.1, "mean_absolute_difference_in_changes_between_members_as_percent_of_their_mean_size": 213.0}, "B2GP-PLYP-D3(BJ) against ωB97M-V": {"on_each_member's_sign": {"agree": 3, "disagree": 0}, "on_each_pair's_order": {"agree": 1, "disagree": 0, "too_close_to_tell": 2}, "mean_difference": 0.00667, "mean_absolute_difference_as_percent_of_the_mean_size": 18.5, "mean_absolute_difference_in_changes_between_members_as_percent_of_their_mean_size": 100.0}, "CCSD(T) against ωB97M-V": {"on_each_member's_sign": {"agree": 3, "disagree": 0}, "on_each_pair's_order": {"agree": 2, "disagree": 0, "too_close_to_tell": 1}, "mean_difference": -0.0167, "mean_absolute_difference_as_percent_of_the_mean_size": 3.3, "mean_absolute_difference_in_changes_between_members_as_percent_of_their_mean_size": 8.7}}}, {"quantity": "the threshold at 0 K of dissociative ionisation, in eV", "methods_and_checks": ["A threshold is the least energy that an electron has to bring for the parts at rest, with no barrier or resonance calculated, and a negative one means that the step gives out energy. Single points in PySCF, in a triple-zeta basis with diffuse functions (quadruple zeta for CCSD(T)), on ωB97X-D3(BJ) structures, with a shared spin–orbit shift and, unless the value is vertical, zero-point energy. A member may never have been made. Each ion has the lowest form that any start reached. Other isomers weren't searched for, and may lie lower. The check that follows covers only the members that are marked as within it. On 16 measured thresholds of dissociative ionisation (of halomethanes, three hydrides and three carbonyls), ωB97M-V is off by a mean of 0.25 eV (2.1%), which passes the limit of 3% that was set beforehand, as do its trends."], "members": [{"member": "e⁻ + CFBr → CF⁺ + Br + 2 e⁻", "note": "It's within the check.", "ωB97M-V": 11.75, "PBE0-D3(BJ)": 12.15, "r²SCAN-D4": 12.29, "B2GP-PLYP-D3(BJ)": 11.81, "CCSD(T)": 11.72}, {"member": "e⁻ + CH2FBr → CH2F⁺ + Br + 2 e⁻", "note": "It's within the check.", "ωB97M-V": 11.83, "PBE0-D3(BJ)": 12.07, "r²SCAN-D4": 12.1, "B2GP-PLYP-D3(BJ)": 11.85, "CCSD(T)": 11.89}], "agreement": {"margin": 0.05, "all methods": {"on_each_member's_sign": {"agree": 2, "disagree": 0}, "on_each_pair's_order": {"agree": 0, "disagree": 1}}, "PBE0-D3(BJ) against ωB97M-V": {"on_each_member's_sign": {"agree": 2, "disagree": 0}, "on_each_pair's_order": {"agree": 0, "disagree": 1}, "mean_difference": 0.32, "mean_absolute_difference_as_percent_of_the_mean_size": 2.7, "mean_absolute_difference_in_changes_between_members_as_percent_of_their_mean_size": 200.0}, "r²SCAN-D4 against ωB97M-V": {"on_each_member's_sign": {"agree": 2, "disagree": 0}, "on_each_pair's_order": {"agree": 0, "disagree": 1}, "mean_difference": 0.405, "mean_absolute_difference_as_percent_of_the_mean_size": 3.4, "mean_absolute_difference_in_changes_between_members_as_percent_of_their_mean_size": 337.5}, "B2GP-PLYP-D3(BJ) against ωB97M-V": {"on_each_member's_sign": {"agree": 2, "disagree": 0}, "on_each_pair's_order": {"agree": 0, "disagree": 0, "too_close_to_tell": 1}, "mean_difference": 0.04, "mean_absolute_difference_as_percent_of_the_mean_size": 0.3, "mean_absolute_difference_in_changes_between_members_as_percent_of_their_mean_size": 50.0}, "CCSD(T) against ωB97M-V": {"on_each_member's_sign": {"agree": 2, "disagree": 0}, "on_each_pair's_order": {"agree": 1, "disagree": 0}, "mean_difference": 0.015, "mean_absolute_difference_as_percent_of_the_mean_size": 0.4, "mean_absolute_difference_in_changes_between_members_as_percent_of_their_mean_size": 112.5}}}, {"quantity": "the threshold at 0 K of dissociative attachment, with the electron on what remains, in eV", "methods_and_checks": ["A threshold is the least energy that an electron has to bring for the parts at rest, with no barrier or resonance calculated, and a negative one means that the step gives out energy. Single points in PySCF, in a triple-zeta basis with diffuse functions (quadruple zeta for CCSD(T)), on ωB97X-D3(BJ) structures, with a shared spin–orbit shift and, unless the value is vertical, zero-point energy. A member may never have been made. Each ion has the lowest form that any start reached. Other isomers weren't searched for, and may lie lower. Thresholds of attachment aren't checked against measurements."], "members": [{"member": "e⁻ + CFBr → CF⁻ + Br", "ωB97M-V": 2.2, "PBE0-D3(BJ)": 2.18, "r²SCAN-D4": 2.14, "B2GP-PLYP-D3(BJ)": 2.13, "CCSD(T)": 2.23}, {"member": "e⁻ + CH2FBr → CH2F⁻ + Br", "ωB97M-V": 2.66, "PBE0-D3(BJ)": 2.89, "r²SCAN-D4": 2.85, "B2GP-PLYP-D3(BJ)": 2.74, "CCSD(T)": 2.71}], "agreement": {"margin": 0.05, "all methods": {"on_each_member's_sign": {"agree": 2, "disagree": 0}, "on_each_pair's_order": {"agree": 1, "disagree": 0}}, "PBE0-D3(BJ) against ωB97M-V": {"on_each_member's_sign": {"agree": 2, "disagree": 0}, "on_each_pair's_order": {"agree": 1, "disagree": 0}, "mean_difference": 0.105, "mean_absolute_difference_as_percent_of_the_mean_size": 5.1, "mean_absolute_difference_in_changes_between_members_as_percent_of_their_mean_size": 54.3}, "r²SCAN-D4 against ωB97M-V": {"on_each_member's_sign": {"agree": 2, "disagree": 0}, "on_each_pair's_order": {"agree": 1, "disagree": 0}, "mean_difference": 0.065, "mean_absolute_difference_as_percent_of_the_mean_size": 5.1, "mean_absolute_difference_in_changes_between_members_as_percent_of_their_mean_size": 54.3}, "B2GP-PLYP-D3(BJ) against ωB97M-V": {"on_each_member's_sign": {"agree": 2, "disagree": 0}, "on_each_pair's_order": {"agree": 1, "disagree": 0}, "mean_difference": 0.005, "mean_absolute_difference_as_percent_of_the_mean_size": 3.1, "mean_absolute_difference_in_changes_between_members_as_percent_of_their_mean_size": 32.6}, "CCSD(T) against ωB97M-V": {"on_each_member's_sign": {"agree": 2, "disagree": 0}, "on_each_pair's_order": {"agree": 1, "disagree": 0}, "mean_difference": 0.04, "mean_absolute_difference_as_percent_of_the_mean_size": 1.6, "mean_absolute_difference_in_changes_between_members_as_percent_of_their_mean_size": 4.3}}}]}